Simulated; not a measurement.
{"formula": "LiGaSe2", "space_group": "Pna2_1", "property": "an insulator's gap by GW with its levels iterated, and r²SCAN's screening held", "method": {"name": "evGW₀, starting from the crystal as relaxed in r²SCAN", "program": "VASP 6.6.1; our DFT code", "as_run": ["evGW₀, by VASP on top of our DFT code's G₀W₀, on the structure that r²SCAN relaxed in our DFT code, without spin–orbit coupling or phonons. The levels in G are iterated, while the orbitals and the screening stay r²SCAN's."], "by_quantity": ["band gap, least direct gap: evGW₀"], "in_general": "The quasiparticle levels are put back into the Green's function until they reproduce themselves, while the orbitals and the screening stay r²SCAN's. That suits s and p semiconductors, and fails where r²SCAN's bands are poor. Spin–orbit coupling and phonons are left out. On nine simple solids it missed measured gaps, with phonons' effect removed, by 0.1 eV on average and 0.4 at worst. Our DFT code calculates the first step and VASP the further cycles. Our own scripts extrapolate the first step in plane waves and k-points, add the cycles' change, and interpolate onto denser bands."}, "notes": ["evGW₀, by VASP on top of our DFT code's G₀W₀, on the structure that r²SCAN relaxed in our DFT code, without spin–orbit coupling or phonons. The levels in G are iterated, while the orbitals and the screening stay r²SCAN's."], "structure": {"cell": {"a": 6.878, "b": 8.278, "c": 6.591}, "sites": [["Li", "4a", 0.0875, 0.1218, 0], ["Ga", "4a", 0.0729, 0.626, 0.0032], ["Se", "4a", 0.0662, 0.6184, 0.3704], ["Se", "4a", 0.0937, 0.1346, 0.3871]], "relaxed_in": "r²SCAN", "starting_structure": "a measured one from the Crystallography Open Database"}, "values": {"band_gap_by_evGW₀_in_eV": 3.97, "least_direct_gap_by_evGW₀_in_eV": 3.97}, "notes_on_the_results": {"notes": ["Band gap by evGW₀: 3.97 eV, direct, at Γ.", "Between the two edge states r²SCAN gives a gap of 2.73 eV, one step of GW from it gives 3.78 and evGW₀ gives 3.97.", "One step keeps only the share Z of the correction, 0.78 at the top and 0.80 at the bottom, and iterating the levels restores part of the rest.", "Convergence: the first step is our DFT code's, extrapolated in its k-mesh and basis, with a remainder that is fitted to higher cutoffs in small cells. What the cycles add to it is VASP's, on 4 k-points with the screening cut off at 100 eV. The numerical error is about ±0.08 eV, its largest part from the first step's extrapolations."], "on_the_method": {"caveats": ["The numerical error is about ±0.08 eV, its largest part from the first step's extrapolations."], "uncertainty_of_the_calculation": {"band gap": "0.08 eV"}}}, "run_times": {"this_calculation": ["Our DFT code, G₀W₀@r²SCAN quasiparticle energies with their ground state, 3 runs (16 atoms): from 26 s (2 k-points, 948 bands, 100 eV screening cutoff) to 84 s (8 k-points, 948 bands, 100 eV screening cutoff) on 4 vCPUs (AMD EPYC), summing to 2.8 min.", "Our DFT code, G₀W₀@r²SCAN quasiparticle energies with their ground state, 2 runs (16 atoms): 20 s (2 k-points, 1,918 bands, 165 eV screening cutoff) and 60 s (16 k-points, 948 bands, 100 eV screening cutoff) on 16 vCPUs (AMD EPYC).", "Our DFT code, G₀W₀@r²SCAN quasiparticle energies with their ground state (16 atoms, 2 k-points, 3,685 bands, 260 eV screening cutoff): 76 s on 60 vCPUs (AMD EPYC).", "Our DFT code, r²SCAN single point with band energies (16 atoms, 36 k-points, bands at 2 k-points): 25 s on 4 vCPUs (AMD EPYC)."]}}